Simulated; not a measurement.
{"formula": "C14H11KO4", "space_group": "C2/c", "property": "orbital make-up of the electronic states", "method": {"name": "r²SCAN+rVV10, with Löwdin's projections of the states", "program": "our DFT code", "known_error": "In our tests on 61 crystals, our DFT code and VASP agreed within 0.05 eV on a centre and 1 point on a share nine times in ten, but another choice of orbitals often changes a share by 10 to 60% of itself, and typically moves a centre by 0.1 eV, or by 0.3 for an early metal's d and 0.7 for a metal's p."}, "notes": ["Our DFT code projects the states on free atoms' orbitals, made orthogonal by Löwdin's method, and our own script averages over energy, so counts and shares are approximate.", "A shell's centre is the mean energy of the middle 80% of its filled states, over all its element's atoms, and its marks are the means around their 10% and 90% points. Its count includes its share of the bonds, so a formally empty shell has one too.", "What a shell has below the lowest energy that is counted, as in the 2s bands of N, O and F, is left out, so its count can be short.", "Energies are from the valence-band top, and states are counted down to −12 eV, or −17 for K 3p. A shell may have gaps between its marks, so its centre is a mean and needn't be a level. Weight in a distant band can pull a mark far out, and the centre too.", "The shares of the highest filled and the lowest empty state are means over any states that are degenerate with them. Those within 0.3 eV can differ, since a flatter band nearby can outweigh that state.", "The rest of the states lies in shells that aren't named, such as most elements' outer s, or in no orbital, as between the atoms. Most metals' empty p shells aren't projected on, so their neighbours' counts and shares take in part of that weight.", "The remaining notes are on the crystal's structure and ground state.", "The gap in r²SCAN+rVV10 is typically 20 to 30% too narrow, by our tests."], "structure": {"cell": {"a": 29.239, "b": 3.704, "c": 11.018, "beta": 96.48}, "sites": [["K", "4e", 0, 0.3243, 0.25], ["H", "4a", 0, 0, 0], ["H", "8f", 0.104, -0.0127, 0.2157], ["H", "8f", 0.1348, 0.4371, 0.8763], ["H", "8f", 0.1847, 0.0765, 0.3029], ["H", "8f", 0.2163, 0.4688, 0.464], ["H", "8f", 0.2411, 0.3464, 0.1772], ["C", "8f", 0.0667, 0.1448, 0.9835], ["C", "8f", 0.1147, 0.2063, 0.0401], ["C", "8f", 0.1285, 0.1076, 0.1609], ["C", "8f", 0.1464, 0.3594, 0.9696], ["C", "8f", 0.174, 0.158, 0.2095], ["C", "8f", 0.1917, 0.4108, 0.0187], ["C", "8f", 0.2056, 0.3086, 0.1387], ["O", "8f", 0.0379, 0.0268, 0.0556], ["O", "8f", 0.0557, 0.2024, 0.8729]], "relaxed_in": "r²SCAN+rVV10", "starting_structure": "a measured one from the Crystallography Open Database"}, "values": {"filled_shells": {"K 3p": {"electrons_per_atom": 6.0, "centre_eV": -11.34, "lower_mark_eV": -11.5, "upper_mark_eV": -11.1}, "H 1s": {"electrons_per_atom": 0.7, "centre_eV": -5.4, "lower_mark_eV": -9.5, "upper_mark_eV": -2.5}, "C 2p": {"electrons_per_atom": 2.7, "centre_eV": -4.24, "lower_mark_eV": -9.0, "upper_mark_eV": -0.6}, "O 2p": {"electrons_per_atom": 4.7, "centre_eV": -3.03, "lower_mark_eV": -7.1, "upper_mark_eV": -0.5}}, "shares_within_0.3_eV_of_the_valence_band_top_percent": {"C 2p": 88, "O 2p": 11, "the rest": 1}, "shares_within_0.3_eV_of_the_conduction_band_bottom_percent": {"C 2p": 78, "O 2p": 15, "H 1s": 1, "the rest": 6}, "shares_of_the_highest_filled_state_percent": {"C 2p": 93, "O 2p": 7}, "shares_of_the_lowest_empty_state_percent": {"C 2p": 76, "O 2p": 14, "H 1s": 1, "the rest": 9}}, "ground_state": {"method": "r²SCAN+rVV10", "program": "our DFT code", "energy_above_hull_meV_per_atom": 145, "magnetic_order": "none"}, "notes_on_the_results": {"notes": ["The highest energy at which K 3p holds most of the states is −11.12 eV, and the next band begins 0.20 eV above that.", "The remaining notes are on the crystal's structure and ground state.", "Its volume ends 5% smaller than in the measured structure from which it began. The calculation leaves out thermal and zero-point expansion."]}, "run_times": {"this_property": ["Our DFT code, r²SCAN+rVV10 single point with density of states (60 atoms, 147 k-points, 1,125-point k-mesh for the density of states): 5.5 min on 16 vCPUs (AMD EPYC)."]}}